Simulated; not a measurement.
{"step": "SiBr2Cl2* → SiBrCl2* + Br*", "face": "C54-TiSi₂(111)", "about": "Part of a network of reactions for the thermal atomic layer deposition of TiSi2 on itself. The slab was cut from the crystal at rev-vdW-DF2's lattice (a = 4.805, b = 8.267, c = 8.541 Å), and is 6.9 Å thick, with its lowest 42% of atoms held and Si outermost. In rev-vdW-DF2 it had the lowest surface energy of 26 endings of 9 low-index faces that aren't polar, each in its smallest cell, at chemical potentials midway between those of the film's equilibria with its two neighbouring solids. In rev-vdW-DF2's tests of this slab with Cl, CO and an adatom, a finer k-mesh than the energies' moved an energy of adsorption by up to 0.01 eV (1.1%), a wider cell (where the site was the same) by 0.006 eV (0.5%), and more held layers by 0.04 eV (3.5%), where the percentages are of those energies' mean size. The film is taken to be this form of the crystal, though it may grow in another, or be amorphous.", "method": "Plane-wave PAW DFT in our DFT code. rev-vdW-DF2 made the structures and vibrations, from starts that learned potentials proposed, and r²SCAN+rVV10, optB88-vdW and RPBE are single points on those structures. optB88-vdW is close kin to rev-vdW-DF2, so their agreement shows little, and RPBE has no dispersion, so it binds large fragments too weakly. A star marks what is adsorbed. Each fragment is alone in its cell on a clean face, where a film that grows is crowded and rough. Energies are electronic, with no zero-point energy unless they say so. The slab is Ti24Si48, with its lowest 30 atoms held, in a cell of 1.36 nm² by 25 Å, with a dipole correction. Its k-mesh is 2×2 shifted for structures and 3×3 for energies, which are extrapolated from a Gaussian smearing of 0.2 eV. Each energy had a search for lower electronic states. rev-vdW-DF2's also tested for a magnet, and the other methods have spin only where it found one. Wavenumbers are with the slab held still, so by the reduced mass the stretch of a bond to one of its atoms is too low, by up to about half where that atom is much the lighter. Reactants and products are each at their lowest found, and apart, from runs that aren't among those timed here. For a metal complex that any cycle doses, a whole silane, H2, O2, O3 and N2O, that is only among the forms in which it lands from the gas. Free molecules and solids were relaxed in rev-vdW-DF2 too, in cells and meshes of their own, and each method has one cutoff for them and the slab. Atoms count as bonded within 1.22 times the sum of their covalent radii plus 0.1 Å, and hollows of different stacking aren't told apart.", "search": "The learned potential PET-MAD began 18 scans and 40 guesses with the bonds half made, and refined the lowest, which it also tried at 24 other places. Another learned potential climbed from 32 copies of the lowest tops. DFT tried 3 of the lowest paths, and a lower one may exist. Moves between sites and conformers are taken to be faster than the step. One calculator jumped between all these structures, which is the likely cause of any warning on its trajectory's energy.", "known_errors": ["Against 15 barriers of small molecules on Ru, Rh, Ir and NiAl, derived from measurements (three are those of functionals that match molecular beams, one of them RPBE), the mean absolute error was 0.41 eV (46% of the mean size) in rev-vdW-DF2, 0.50 (55%) in r²SCAN+rVV10, 0.35 (39%) in optB88-vdW and 0.16 (18%) in RPBE. On average rev-vdW-DF2 put the 7 from the gas 0.56 eV (77%) too low, the 5 splittings on the surface 0.29 eV (31%) too low and the 3 recombinations 0.28 eV (22%) too high. In rev-vdW-DF2, 29 differences between them of over 0.2 eV (0.87 on average) were 58% off, and 86% had the right sign. So rev-vdW-DF2 missed our pass mark (0.2 eV and 25%, with differences under 50% off and 85% right in sign). RPBE met it. Trends between faces are barely tested. No measured case had a halogen, a precursor or a large ligand, or was on Mo or a silicide.", "A random 162 steps were searched again on PET-MAD alone, about three times as hard and from another seed. In rev-vdW-DF2 its top was over 0.1 eV lower (about 14% of a typical barrier) in 24, and that much higher in 11. Only 10 of the lower ones were converged saddles that lead to the products, and those were at most 0.5 eV lower.", "As a test of the program alone, VASP made r²SCAN+rVV10 single points on the same structures for 1099 steps of smaller fragments without spin. Its barriers differed from our DFT code's by a mean 0.004 eV (0.6% of their mean size), and by at most 0.03."], "outcome": "The top is a saddle that was converged on DFT's forces, with a negative curvature along its mode. DFT relaxations from its two sides gave the structures before and after it. Those could stop at 0.05 eV/Å, so either may be a shelf and no true minimum.", "top_above_the_reactants_eV": {"rev-vdW-DF2": 0.4, "r²SCAN+rVV10": 0.53, "optB88-vdW": 0.45, "RPBE": 0.67, "range": "0.27 eV, 53% of their mean size (0.13 eV without RPBE)"}, "top_above_the_free_molecule_eV": {"rev-vdW-DF2": -0.05, "r²SCAN+rVV10": 0.08, "optB88-vdW": -0.11, "RPBE": 0.91, "range": "1.02 eV, 355% of their mean size (0.19 eV without RPBE)", "signs": "differ"}, "reaction_energy_eV": {"rev-vdW-DF2": -0.98, "r²SCAN+rVV10": -0.84, "optB88-vdW": -0.88, "RPBE": -0.51, "range": "0.47 eV, 59% of their mean size (0.14 eV without RPBE)", "signs": "agree"}, "rates": {"about": "By transition-state theory, at kT/h over the highest in free energy of the top and the two sides, with no tunnelling, diffusion or count of equivalent paths. Where two fragments meet, a constant is per site, and is to be multiplied by both coverages. The adsorbate's atoms vibrate harmonically on a rigid slab, with imaginary modes and those under 50 cm⁻¹ raised to that, which understates the entropy of what is loosely bound.", "°C": [200, 300, 400], "forward": {"rev-vdW-DF2_zero_point_change_to_the_top_eV": -0.03, "rev-vdW-DF2_prefactor_over_the_top_at_300_°C_per_s": "3.3e+12", "log10_rate_constant_per_s": {"rev-vdW-DF2": [8.5, 9.3, 9.8], "r²SCAN+rVV10": [7.1, 8.1, 8.8], "optB88-vdW": [8.0, 8.8, 9.4], "RPBE": [5.7, 6.9, 7.7], "range": [2.8, 2.4, 2.1], "range_without_RPBE": [1.4, 1.2, 1.0]}}, "backward": {"rev-vdW-DF2_zero_point_change_to_the_top_eV": 0.0, "rev-vdW-DF2_prefactor_over_the_top_at_300_°C_per_s": "2.2e+12", "log10_rate_constant_per_s": {"rev-vdW-DF2": [-2.3, 0.2, 2.0], "r²SCAN+rVV10": [-2.3, 0.2, 2.0], "optB88-vdW": [-1.9, 0.6, 2.4], "RPBE": [-0.3, 1.9, 3.5], "range": [2.0, 1.7, 1.5], "range_without_RPBE": [0.4, 0.4, 0.4]}}, "from_the_gas": {"about": "Of an ideal gas that is trapped at every collision, and then either leaves or takes this step, on 15 sites a nm².", "collisions_per_site_and_s_at_10_Pa": [5000.0, 4600.0, 4200.0], "log10_chance_per_collision": {"rev-vdW-DF2": [-4.3, -4.2, -4.1], "r²SCAN+rVV10": [-5.7, -5.4, -5.1], "optB88-vdW": [-3.7, -3.7, -3.7], "RPBE": [-14.5, -12.6, -11.3], "range": [10.8, 8.9, 7.6], "range_without_RPBE": [2.0, 1.7, 1.4]}}}, "in_rev-vdW-DF2": {"apart": {"SiBr2Cl2*": "no bond to the slab", "Br*": "Br to 1 Si and 1 Ti", "SiBrCl2*": "Si to 1 Si and 1 Ti"}, "along_the_path": {"before": {"eV_against_the_top_on_the_structures_mesh": -0.35, "parting_Si2–Br5_Å": 2.21, "bonded": "no bond to the slab"}, "top": {"eV_against_the_top_on_the_structures_mesh": 0.0, "parting_Si2–Br5_Å": 2.43, "bonded": "Br to 1 Ti"}, "after": {"eV_against_the_top_on_the_structures_mesh": -0.97, "parting_Si2–Br5_Å": 3.94, "bonded": "Si to 1 Si; Br to 1 Si and 1 Ti"}}, "at_the_top": {"bonds_to_the_slab_Å": {"Br5–Ti(s)": [2.75]}, "own_bonds_Å": {"Cl1–Si2": 2.08, "Si2–Cl3": 2.08, "Si2–Br4": 2.25, "Si2–Br5": 2.43}, "bader_charge_e": -0.33, "bader_charges_e": {"Cl1": -0.71, "Si2": 2.22, "Cl3": -0.72, "Br4": -0.61, "Br5": -0.5}, "work_function_eV": {"clean": 4.68, "with_it": 5.04}, "d_band_centre_of_the_bonded_atoms_when_clean_eV": 1.13, "largest_move_of_a_slab_atom_Å": 0.13, "wavenumbers_cm-1": "71i 14 22 38 52 55 86 109 120 149 162 225 381 476 512", "structure_Å": "Cl1 0.00 0.00 4.83; Si2 0.32 0.69 2.89; Cl3 2.39 0.65 2.75; Br4 -0.59 2.74 2.98; Br5 -0.91 -1.15 1.88; Ti(s) -0.89 -1.04 -0.88"}}, "notes": ["SiBr2Cl2* is taken as it lands from the gas, with no full bond from its Si to the slab. A form with one may be much lower, and may be the one in which it lands on another face.", "In RPBE the reactant lies above the free molecule at this structure, so that method's rates here mean little."], "run_times": ["a search for a fragment's poses with the learned potential PET-MAD (77 atoms): 396 s on 16 vCPUs (AMD EPYC).", "a search for a step's saddles with the learned potential PET-MAD (77 atoms): 1,095 s on 16 vCPUs (AMD EPYC).", "rev-vdW-DF2 search for a saddle and its ends in our DFT code, with the learned potential PET-MAD choosing the steps, 2 runs (77 atoms): 440 to 691 s each on 16 vCPUs (AMD EPYC).", "rev-vdW-DF2 relaxation of a slab in our DFT code (72 atoms): 25 s on 16 vCPUs (AMD EPYC).", "rev-vdW-DF2 single point on a slab in our DFT code, with a search for lower electronic states, 3 runs (72 to 77 atoms): 14 to 323 s each on 16 vCPUs (AMD EPYC).", "r²SCAN+rVV10 single point on a slab in our DFT code, with a search for lower electronic states, 2 runs (72 to 77 atoms): 85 to 139 s each on 16 vCPUs (AMD EPYC).", "optB88-vdW single point on a slab in our DFT code, with a search for lower electronic states, 2 runs (72 to 77 atoms): 27 to 60 s each on 16 vCPUs (AMD EPYC).", "RPBE single point on a slab in our DFT code, with a search for lower electronic states, 2 runs (72 to 77 atoms): 19 to 37 s each on 16 vCPUs (AMD EPYC).", "searches for saddles and their ends with a learned potential, and not DFT (77 atoms): 21 s on one shared H100.", "rev-vdW-DF2 force constants of an adsorbate by finite differences in our DFT code (77 atoms): 432 s on 16 vCPUs (AMD EPYC)."]}